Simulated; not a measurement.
{"formula": "Li2CaThCl8", "space_group": "P-1", "property": "relaxed structure and formation energy", "method": {"name": "r²SCAN+rVV10", "program": "our DFT code"}, "notes": ["A learned potential took the relaxation's first steps, and DFT finished it. No distortion of lower symmetry was looked for, except any that an order of spins or orbitals brings, so the crystal may be unstable against one.", "The values with spin–orbit coupling rest on a further run, with no atom moved. All the others leave it out. In our tests on ThN and ThTe, the coupling raised the formation energy by 0.01 eV per atom in our DFT code, but by 0.06 and 0.03 in VASP.", "The hull is built from a list of measured and predicted phases of these elements, in the same method. Most of those were relaxed by a learned potential and then loosely by DFT, which in a few left the potential's cell as it was.", "In our tests the cohesive energies of Th to Cm missed by up to 1 eV per atom.", "A label such as Cl1 counts that element's sites, in the structure's order.", "The formation energy is relative to bcc Li, fcc Ca, fcc Th and Cl₂ molecules.", "Our list of phases has no other structure of this formula, so none was compared.", "Thorium has no stable isotope, so this crystal is radioactive.", "The gap of a halide in r²SCAN+rVV10 is typically 25 to 35% too narrow, by our tests."], "structure": {"cell": {"a": 6.371, "b": 6.498, "c": 8.333, "alpha": 106.6, "beta": 89.86, "gamma": 101.66}, "sites": [["Li", "2i", 0.4518, 0.634, 0.1709], ["Ca", "1a", 0, 0, 0], ["Th", "1b", 0, 0, 0.5], ["Cl", "2i", 0.1097, 0.7632, 0.6909], ["Cl", "2i", 0.1082, 0.7488, 0.1978], ["Cl", "2i", 0.3912, 0.2534, 0.5546], ["Cl", "2i", 0.3918, 0.2565, 0.0521]], "relaxed_in": "r²SCAN+rVV10", "before_relaxation": {"source": "a calculated one from the Alexandria database", "space_group": "P-1", "cell": {"a": 6.66, "b": 6.845, "c": 8.462, "alpha": 105.34, "beta": 90, "gamma": 101.65}, "sites": [["Li", "2i", 0.4541, 0.6314, 0.1733], ["Ca", "1a", 0, 0, 0], ["Th", "1b", 0, 0, 0.5], ["Cl", "2i", 0.113, 0.7843, 0.6967], ["Cl", "2i", 0.1375, 0.7828, 0.2112], ["Cl", "2i", 0.3637, 0.2593, 0.5648], ["Cl", "2i", 0.3647, 0.2707, 0.0434]]}}, "values": {"formation_energy_eV_per_atom": -2.415, "energy_above_hull_meV_per_atom": 74, "cohesive_energy_eV_per_atom": 4.27, "band_gap_eV": 4.71, "gap_is_direct": false, "least_direct_gap_eV": 4.75, "density_g_per_cm3": 2.93, "volume_Å3_per_atom": 26.93, "magnetic_order": "none", "formation_energy_with_spin_orbit_eV_per_atom": -2.415, "band_gap_with_spin_orbit_eV": 4.61, "least_direct_gap_with_spin_orbit_eV": 4.65, "dimensions_of_bonding": 3, "is_polar": false, "nearest_neighbours_Å": {"Li–Cl": 2.32, "Th–Cl": 2.65, "Ca–Cl": 2.67}, "neighbours": {"Li": "4 Cl at 2.32 to 2.44 Å [LiCl₄ tetrahedron, angles 99 to 125°]", "Ca": "6 Cl (2 at 2.67, 2 at 2.77 and 2 at 2.80 Å) [CaCl₆ octahedron, angles 80 to 100°]", "Th": "6 Cl (2 at 2.65, 2 at 2.69 and 2 at 2.75 Å) [ThCl₆ octahedron, angles 83 to 97°]", "Cl1": "1 Th at 2.69 Å and 1 Ca at 2.77 Å", "Cl2": "1 Li at 2.44 Å, 1 Th at 2.75 Å and 1 Ca at 2.80 Å", "Cl3": "1 Li at 2.35 Å and 1 Th at 2.65 Å", "Cl4": "2 Li at 2.32 and 2.33 Å (81° apart) and 1 Ca at 2.67 Å"}, "shortest_distances_of_other_pairs_Å": {"Li–Li": 3.02}, "lowest_mixture_of_other_formulas": [{"formula": "ThCl4", "space_group": "I4_1/a", "share_of_atoms": 0.417, "formation_energy_eV_per_atom": -2.589, "structure_is_from": "the Materials Project"}, {"formula": "LiCl", "space_group": "Fm-3m", "share_of_atoms": 0.333, "formation_energy_eV_per_atom": -2.126, "structure_is_from": "the Materials Project"}, {"formula": "CaCl2", "space_group": "Pbca", "share_of_atoms": 0.25, "formation_energy_eV_per_atom": -2.808, "structure_is_by_analogy": true}], "energy_above_that_mixture_meV_per_atom": 74}, "notes_on_the_results": {"notes": ["Through its 4 Cl, Li shares an edge with 1 Li, and corners with 3 Ca and 2 Th. Through its 6 Cl, Ca shares edges with 2 Th, and corners with 6 Li. Through its 6 Cl, Th shares edges with 2 Ca, and corners with 4 Li.", "The CaCl₂ in the mixture lies 10 meV per atom below a measured form, which is in space group Pnnm (COD 1011280).", "No moments survive from a start with parallel spins.", "The band gap is indirect, from Γ to the zone-boundary point k = (0.5, −0.5, 0.5). The least direct gap lies at Γ. Here k is in the reciprocal axes of the conventional cell."], "on_the_method": {"known_error": "On compounds with a large volume per atom in our tests, it missed measured formation enthalpies by 0.06 eV per atom and volumes by 1.7% on average. Its competing phases and elements may have used any of our builds. Put on one zero, their energies agreed within 0.13 meV per atom in nine of ten, but about one magnetic run in fifty ended in another state."}}, "run_times": {"relaxation_and_ground_state": ["The learned potential PET-MAD, first guess at the structure, which DFT may not use (12 atoms): 20 s on 4 vCPUs (AMD EPYC).", "Our DFT code, r²SCAN+rVV10 single point, 2 runs (12 atoms): 9 s (140 k-points) and 10 s (36 k-points, spin-polarised) on 16 vCPUs (Intel Xeon).", "Our DFT code, r²SCAN+rVV10 single point (12 atoms, 18 k-points): 10 s on 4 vCPUs (Intel Xeon).", "Our DFT code, r²SCAN+rVV10 relaxation (12 atoms, 36 k-points, 6 steps): 12 s on 16 vCPUs (Intel Xeon).", "Our DFT code, r²SCAN+rVV10 single point with band energies, 2 runs (12 atoms, 40 k-points): 6 s (bands at 37 k-points) and 11 s (bands at 145 k-points) on 16 vCPUs (Intel Xeon).", "Our DFT code, r²SCAN+rVV10+SOC single point with band energies (12 atoms, 18 k-points, bands at 12 k-points): 14 s on 16 vCPUs (Intel Xeon).", "Together these used 19 vCPU-minutes."]}}